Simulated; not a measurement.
{"formula": "BaSeO3", "space_group": "P2_1/m", "property": "orbital make-up of the electronic states", "method": {"name": "r²SCAN, with Löwdin's projections of the states", "program": "our DFT code", "known_error": "In our tests on 61 crystals, our DFT code and VASP agreed within 0.05 eV on a centre and 1 point on a share nine times in ten, but another choice of orbitals often changes a share by 10 to 60% of itself, and typically moves a centre by 0.1 eV, or by 0.3 for an early metal's d and 0.7 for a metal's p."}, "notes": ["Our DFT code projects the states on free atoms' orbitals, made orthogonal by Löwdin's method, and our own script averages over energy, so counts and shares are approximate.", "A shell's centre is the mean energy of the middle 80% of its filled states, over all its element's atoms, and its marks are the means around their 10% and 90% points. Its count includes its share of the bonds, so a formally empty shell has one too.", "What a shell has below the lowest energy that is counted, as in the 2s bands of N, O and F, is left out, so its count can be short.", "Energies are from the valence-band top, and states are counted down to −12 eV, or −17 for Ba 5p. A shell may have gaps between its marks, so its centre is a mean and needn't be a level. Weight in a distant band can pull a mark far out, and the centre too.", "The shares of the highest filled and the lowest empty state are means over any states that are degenerate with them. Those within 0.3 eV can differ, since a flatter band nearby can outweigh that state.", "The rest of the states lies in shells that aren't named, such as most elements' outer s, or in no orbital, as between the atoms. Most metals' empty p shells aren't projected on, so their neighbours' counts and shares take in part of that weight.", "The empty d shell of Ba is projected on for the shares, and not for the counts.", "The d shell of Ba is wide enough to take in part of the neighbours' states, so its weight in the filled states can be too high.", "These states are calculated without spin–orbit coupling, which would split Ba 5p and Se 4p.", "The remaining notes are on the crystal's structure and ground state.", "The gap in r²SCAN is typically 20 to 30% too narrow, by our tests."], "structure": {"cell": {"a": 4.709, "b": 5.66, "c": 6.865, "beta": 107.1}, "sites": [["Ba", "2e", 0.1567, 0.25, 0.2923], ["Se", "2e", 0.4321, 0.25, 0.8383], ["O", "2e", 0.8067, 0.25, 0.8812], ["O", "4f", 0.3236, 0.017, 0.677]], "relaxed_in": "r²SCAN", "starting_structure": "a calculated one from the Materials Project"}, "values": {"filled_shells": {"Ba 5p": {"electrons_per_atom": 5.9, "centre_eV": -10.49, "lower_mark_eV": -10.9, "upper_mark_eV": -9.3}, "Se 4p": {"electrons_per_atom": 2.2, "centre_eV": -4.67, "lower_mark_eV": -6.4, "upper_mark_eV": -1.5}, "O 2p": {"electrons_per_atom": 5.0, "centre_eV": -2.3, "lower_mark_eV": -5.8, "upper_mark_eV": -0.7}}, "shares_within_0.3_eV_of_the_valence_band_top_percent": {"O 2p": 71, "Se 4p": 13, "Ba 5d": 3, "the rest": 12}, "shares_within_0.3_eV_of_the_conduction_band_bottom_percent": {"Se 4p": 43, "O 2p": 25, "Ba 5d": 13, "the rest": 18}, "shares_of_the_highest_filled_state_percent": {"O 2p": 72, "Se 4p": 13, "Ba 5d": 2, "the rest": 12}, "shares_of_the_lowest_empty_state_percent": {"Se 4p": 42, "O 2p": 20, "Ba 5d": 19, "the rest": 18}}, "ground_state": {"method": "r²SCAN", "program": "our DFT code", "energy_above_hull_meV_per_atom": 0, "magnetic_order": "none"}, "notes_on_the_results": {"notes": ["The highest energy at which Ba 5p holds most of the states is −10.34 eV, and the next band begins 0.05 eV above that."]}, "run_times": {"this_property": ["Our DFT code, r²SCAN single point with density of states, 2 runs (10 atoms, 120 k-points, 1,080-point k-mesh for the density of states): 26 to 38 s each on 16 vCPUs (Intel Xeon).", "Of these, the runs added for the analysis of the shells used 10 vCPU-minutes.", "Of these, the runs added for the analysis of the band edges used 6.9 vCPU-minutes."]}}